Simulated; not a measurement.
{"formula": "Y3BiO6", "space_group": "Cmc2_1", "property": "lattice thermal conductivity", "of": {"temperature_K": 300}, "method": {"name": "harmonic phonons by finite displacements in r²SCAN", "program": "Our DFT code for the forces and phonopy 4.13 for the interpolation, with our own scripts for the force constants and sums", "known_error": "In our tests of r²SCAN, 11 of 136 crystals with a measured structure had an imaginary mode, and in 7 crystals whose lowest mode was at 20i to 73i cm⁻¹, VASP's lay within 9 cm⁻¹ of it."}, "notes": ["Wavevectors q are in the reciprocal axes of the conventional cell. After ≡ comes the shortest equivalent one.", "The vibrations are calculated without spin–orbit coupling, which can shift them with such heavy atoms.", "The remaining notes are on the crystal's structure and ground state.", "With spin–orbit coupling a gap in r²SCAN is usually too narrow, so it needn't be nearer the real one than the gap without."], "structure": {"cell": {"a": 8.876, "b": 11.233, "c": 5.795}, "sites": [["Y", "4a", 0, 0.0999, 0], ["Y", "8b", 0.1956, 0.3942, 0.0501], ["Bi", "4a", 0, 0.3213, 0.5672], ["O", "4a", 0, 0.2788, 0.165], ["O", "4a", 0, 0.4783, 0.8132], ["O", "8b", 0.1629, 0.0196, 0.2705], ["O", "8b", 0.1678, 0.2321, 0.7713]], "relaxed_in": "r²SCAN", "starting_structure": "a calculated one from the Alexandria database"}, "values": {"conductivity_W_per_m_K": null}, "ground_state": {"method": "r²SCAN", "program": "our DFT code", "energy_above_hull_meV_per_atom": 96, "magnetic_order": "none"}, "notes_on_the_results": {"notes": ["No conductivity was calculated, since the Boltzmann equation needs every phonon to be real.", "There are imaginary modes at 6 of the 6 wavevectors that were calculated. The lowest calculated mode is 72i cm⁻¹ at the zone-boundary point q = (1, 0, 0) ≡ (0, 1, 0). It has 68% of its kinetic energy on Bi, 21% on O and 11% on Y. O moves furthest. So the crystal would distort at 0 K, unless zero-point motion prevents it. Heat can make such a structure stable, which harmonic phonons can't show.", "The remaining notes are on the crystal's structure and ground state.", "Without spin–orbit coupling, a wide gap in r²SCAN of an oxide of Bi is typically within about 10% of the measured edge of absorption."]}, "run_times": {"this_property": ["Our DFT code, r²SCAN single point (20 atoms, 128 k-points): 44 s on 4 vCPUs (AMD EPYC).", "Our DFT code, r²SCAN single point, 145 runs: from 14 s (20 atoms, 128 k-points) to 65 s (40 atoms, 64 k-points) on 16 vCPUs (AMD EPYC), summing to 91 min.", "Our DFT code, r²SCAN DFPT permittivity and Born charges with their ground state (20 atoms, 54 k-points, further k-points of its own for the field's response): 19 s on 16 vCPUs (AMD EPYC).", "phonopy, phonon spectrum and thermal properties from given force constants (20 atoms): 5 s on 4 vCPUs (AMD EPYC).", "phonopy, phonon density of states from given force constants (20 atoms): 2 s on 4 vCPUs (AMD EPYC).", "Together these used 24 vCPU-hours."]}}